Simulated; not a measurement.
{"formula": "Ra2FeThO6", "space_group": "Fm-3m", "property": "band gap", "method": {"name": "HSE06, without phonons or spin–orbit coupling", "program": "dft", "known_error": "In our tests HSE06 and r²SCAN disagreed on which magnets are half-metals, as on Co₂MnSi and Co₂FeSi, and we have no test of one spin's gap against measurement."}, "notes": ["HSE06 exaggerates a metal's splitting of the spins, and can make a half-metal of one that really has no such gap, or no moments.", "The calculation keeps the crystal's symmetry, so it could miss a gap that needs orbitals or charges to order, or atoms to pair.", "The remaining notes are on the crystal's structure and ground state.", "Nearly all the compounds of Ra from which the hull is built are copies of like elements' compounds, so a missing competing phase is likelier than usual.", "r²SCAN+U can choose the wrong magnetic order, or give one to a crystal that really has none."], "caution": "The crystal's structure or ground state is in some doubt; see the notes after the results.", "values": {"band_gap_eV": 0.0, "gap_of_one_spin_eV": 3.56, "sizes_of_the_largest_moments_within_atomic_spheres_μB": {"Fe": 3.75}}, "structure": {"cell": {"a": 8.555}, "sites": [["Ra", "8c", 0.25, 0.25, 0.25], ["Fe", "4a", 0, 0, 0], ["Th", "4b", 0.5, 0.5, 0.5], ["O", "24e", 0.234, 0, 0]], "relaxed_in": "r²SCAN+U (U = 2.5 eV on Fe)", "starting_structure": "a guess, made by putting other elements into another crystal's structure, with its cell estimated from like compounds, by learned potentials and a fit to DFT's volumes"}, "ground_state": {"method": "r²SCAN+U", "program": "dft", "energy_above_hull_meV_per_atom": 60, "band_gap_eV": 0.0, "band_gap_with_spin_orbit_eV": 0.0, "magnetic_order": "ferromagnetic", "kind_of_order_is_decided_in_this_method": false}, "notes_on_the_results": {"notes": ["It is a half-metal in HSE06: the minority spin has a gap of 3.56 eV, with the Fermi level about 1.2 eV above the gap's lower edge.", "In r²SCAN+U it is a half-metal too.", "The remaining notes are on the crystal's structure and ground state.", "The magnetic order is undecided, since the lowest states are too close to rank with confidence.", "The Fe ions lie on a symmetry axis and, by a rough count from the net moment, may have their d level partly filled, and no run started from a Jahn–Teller distortion that alternates from ion to ion. So r²SCAN+U could have missed a gap that needs such a distortion, or an order of the orbitals or charges.", "The crystal comes out as a metal with its U, which suits insulators: a U favours moments, and an order of charges or orbitals that would open a gap can be missed."]}, "run_times": {"this_property": ["HSE06 single point with band energies, 2 runs (10 atoms, 5×5×5 k-mesh, bands at 7 k-points, spin-polarised): 29 to 44 s each on 32 vCPUs (Intel Xeon).", "PBEsol+U single point, 6 runs (10 atoms, 16 k-points, spin-polarised): 6 to 9 s each on 4 vCPUs (Intel Xeon), summing to 46 s.", "PBEsol+U search for the lowest filling of the orbitals (10 atoms, 16 k-points, spin-polarised, light settings): 5 s on 4 vCPUs (Intel Xeon).", "Together these used 42 vCPU-minutes."]}}